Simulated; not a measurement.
{"formula": "Ni2B", "space_group": "C2/m", "property": "optical response and colour of a metal", "method": {"name": "r²SCAN", "program": "dft", "known_error": "In our tests on 21 metals, its reflectance near 633 nm missed the measured one by 4 percentage points in the median, but by 19 to 28 in copper, TiN and AuAl₂, and in an earlier test by 38 in VN."}, "notes": ["The spectrum is that of independent particles, without local fields or spin–orbit coupling. The free electrons' damping isn't calculated, but taken as 0.1 eV. The transitions between bands are smeared by 0.1 eV, and their lifetimes, which would smooth peaks and dips, are left out.", "A reflectance is a flat surface's at normal incidence, and the colour is that of its mirror reflection in daylight. They and ε are means over polarisations. The film is free-standing and has that mean ε, and the sunlight is AM1.5G. The sphere is far smaller than the wavelength, and a value for a range is a mean over photon energy.", "The lowest plasmon is taken as the first energy at which ε₁ rises through zero with an ε₂ under 2, or under 5 if that zero is sharp. The strongest peak of energy loss can lie far higher. Over 8 eV ε₁ often grazes zero, so the plasmon can be many eV wide, and another zero could have counted. Its energy hasn't been tested against measurement."], "values": {"unscreened_plasma_energy_of_free_electrons_eV": 4.69, "least_unscreened_plasma_energy_over_polarisations_eV": 3.37, "polarisation_of_plasmon_and_onset": "in the direction in which the crystal conducts best", "lowest_plasmon_eV": 23.24, "interband_onset_eV": null, "reflectance_percent": {"450 nm": 49, "550 nm": 55, "633 nm": 59, "650 nm": 60}, "permittivity_at_633_nm": {"ε1": -5.5, "ε2": 21}, "interband_ε2": {"0.5 eV": 63, "0.75 eV": 43, "1 eV": 31, "1.25 eV": 25, "1.5 eV": 24, "2 eV": 20, "3 eV": 12, "5 eV": 7.7}, "plasmonic_quality_−ε1/ε2_at_633_nm": 0.26, "colour_CIELAB": {"L*": 79, "a*": 1, "b*": 6, "C*": 6}, "sunlight_absorbed_by_an_opaque_piece_percent": 40, "daylight_through_a_10_nm_film_percent": 25, "width_of_hyperbolic_range_eV": 0.0, "absorption_of_a_small_sphere_in_water_um2_per_um3": {"400 to 700 nm": 17, "700 to 1350 nm": 5.4}, "mean_interband_ε2_from_800_to_2500_nm": 35}, "structure": {"cell": {"a": 7.669, "b": 2.95, "c": 5.579, "beta": 123.84}, "sites": [["Ni", "4i", 0.0826, 0, 0.3631], ["Ni", "4i", 0.3212, 0, 0.9093], ["B", "4i", 0.3678, 0, 0.3298]], "relaxed_in": "r²SCAN", "starting_structure": "a calculated one from the Alexandria database"}, "ground_state": {"method": "r²SCAN", "program": "dft", "energy_above_hull_meV_per_atom": 15, "magnetic_order": "none"}, "notes_on_the_results": {"notes": ["The free electrons' plasma energy is 4.69 eV (5.4 at 12° from a, 5.1 along b and 3.4 at 46° from c). The plasmon is given for light polarised in the direction in which the crystal conducts best. That polarisation's ε₁ first rises through zero at 1.99 eV, but with an ε₂ of 15 that is too damped to count as a plasmon. The lowest zero that is sharp, or has little loss, is the plasmon at 23.24 eV.", "For light polarised in the direction in which the crystal conducts best, the ε₂ of the transitions between bands is already over 1 at 0.3 eV, the lowest energy that is looked at, so no onset is given. A clear window, in which it stays under 1 just above the plasmon, is looked for only where the plasmon lies under 5 eV.", "At 633 nm, by axis, ε is −11 + 20i at 58° from c, −5.1 + 29i along b and 0.05 + 15i at 24° from a. Depending on the polarisation, the reflectance runs from 49 to 66%, a contrast of 18 points by the unrounded values.", "The absorption of a small sphere of it in water has no strong, clear peak between 0.5 and 5 eV, but rises to 61 μm² per μm³ by 5 eV. The sphere's plasmon needs ε₁ near −3.5 and a small ε₂.", "From 2.61 eV to 4.67 eV, ε₁ is negative for one polarisation and positive for another, and that is the widest of several such stretches. But to count as hyperbolic it has to be larger in size than ε₂ in both, and no such range is 0.05 eV wide. Within that stretch it comes nearest at 3.20 eV, where ε is −3.4 + 11i along b and 2.6 + 8.5i nearly perpendicular to the ab plane.", "The remaining notes are on the crystal's structure and ground state.", "The crystal lies 15 meV per atom above another structure of this formula, a measured one (COD 1511265) in space group I4/mcm."]}, "run_times": {"this_property": ["r²SCAN single point with independent-particle optics (6 atoms, 1,120 k-points, 40 empty bands): 26 min on 4 vCPUs (AMD EPYC)."]}}